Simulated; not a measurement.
{"formula": "RbAg2Sc3Te6", "space_group": "C2/m", "property": "electric field gradients and quadrupole couplings", "method": {"name": "r²SCAN+rVV10", "program": "dft", "known_error": "In our tests on 74 crystals, 83 quadrupole couplings of various elements lay typically 10% from the measured ones, and within 25% four times in five, though small ones can be far off."}, "notes": ["The gradients are for atoms at rest. Vzz is the tensor's principal value of largest size. A coupling is the size of eQVzz/h, for the isotope's tabulated quadrupole moment Q (Stone, IAEA, INDC(NDS)-0833, 2021). A site's number counts its element's sites in the structure's order.", "Spin–orbit coupling is left out, which can move the gradients at and beside Te. In our tests it moved some heavy elements' by next to nothing, and Bi's in Bi₂Se₃ by over half.", "The remaining notes are on the crystal's structure and ground state.", "r²SCAN+rVV10 puts Cu's and Ag's filled d levels too high, so such a compound's gap is typically 0.6 to 1.1 eV too narrow, and can close.", "With spin–orbit coupling a gap in r²SCAN+rVV10 is usually too narrow, so it needn't be nearer the real one than the gap without."], "caution": "Some of these results are doubtful; see the notes after them.", "values": {"sites": {"Rb": {"Vzz_1e21_V_per_m2": -3.08, "asymmetry": 0.44, "isotope": "87Rb", "quadrupole_coupling_size_MHz": 9.93, "highest_NQR_line_MHz": 5.12}, "Ag": {"Vzz_1e21_V_per_m2": -3.33, "asymmetry": 0.08}, "Sc1": {"Vzz_1e21_V_per_m2": -0.79, "asymmetry": 0.32, "Vzz_axis": "at 63° to its shortest bond (to Te)", "isotope": "45Sc", "quadrupole_coupling_size_MHz": 4.19, "highest_NQR_line_MHz": 0.889}, "Sc2": {"Vzz_1e21_V_per_m2": -0.73, "asymmetry": 0.35, "Vzz_axis": "at 70° to its shortest bond (to Te)", "isotope": "45Sc", "quadrupole_coupling_size_MHz": 3.9, "highest_NQR_line_MHz": 0.826}, "Te1": {"Vzz_1e21_V_per_m2": 2.6, "asymmetry": 0.4}, "Te2": {"Vzz_1e21_V_per_m2": 16.2, "asymmetry": 0.93}, "Te3": {"Vzz_1e21_V_per_m2": 12.1, "asymmetry": 0.25}}}, "structure": {"cell": {"a": 17.588, "b": 4.198, "c": 10.758, "beta": 111.56}, "sites": [["Rb", "2a", 0, 0, 0], ["Ag", "4i", 0.2873, 0, 0.0856], ["Sc", "2c", 0, 0, 0.5], ["Sc", "4i", 0.2862, 0, 0.3605], ["Te", "4i", 0.146, 0, 0.4417], ["Te", "4i", 0.3054, 0, 0.8374], ["Te", "4i", 0.4364, 0, 0.2981]], "relaxed_in": "r²SCAN+rVV10", "starting_structure": "a calculated one, made by putting other elements into a structure from the Materials Project or the Crystallography Open Database and relaxing it with the learned potential PET-OMat"}, "ground_state": {"method": "r²SCAN+rVV10", "program": "dft", "energy_above_hull_meV_per_atom": 11, "magnetic_order": "none"}, "notes_on_the_results": {"notes": ["Where the asymmetry is near 1, Vzz's sign and axis say little."]}, "run_times": {"this_property": ["r²SCAN+rVV10 single point with electric field gradients (12 atoms, 108 k-points): 16 s on 16 vCPUs (Intel Xeon)."]}}